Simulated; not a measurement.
{"formula": "VCrP", "space_group": "Ima2", "property": "electric field gradients and quadrupole couplings", "method": {"name": "r²SCAN", "program": "dft", "known_error": "In our tests on 74 crystals, none a known magnet or with a U, 83 quadrupole couplings lay typically 10% from the measured ones, but small ones can be far off, and in four salts with nearly degenerate d orbitals Fe's Mössbauer splittings were mostly 1.6 to 3 times too large."}, "notes": ["The gradients are for atoms at rest. Vzz is the tensor's principal value of largest size. A coupling is the size of eQVzz/h, for the isotope's tabulated quadrupole moment Q (Stone, IAEA, INDC(NDS)-0833, 2021). A site's number counts its element's sites in the structure's order.", "The gradients are those of the magnetic state, whose order, uneven filling of the orbitals or slight distortion can give a site a gradient or an asymmetry that the structure's symmetry forbids. Where it makes a site's atoms differ, the largest is given. An NQR line leaves out the hyperfine field of that order, which would split it.", "The remaining notes are on the crystal's structure and ground state.", "r²SCAN puts the magnetic metals Cr, Fe and Co too low in energy beside many of their compounds, so one that has been made can seem unstable, most of all where that element is among its competing phases."], "caution": "Some of these results are doubtful; see the notes after them.", "values": {"sites": {"V1": {"Vzz_1e21_V_per_m2": -2.42, "asymmetry": 0.87, "Vzz_axis": "at 83° to its shortest bond (to P)", "isotope": "51V", "quadrupole_coupling_size_MHz": 3.04, "highest_NQR_line_MHz": 0.599}, "V2": {"Vzz_1e21_V_per_m2": 1.91, "asymmetry": 0.66, "Vzz_axis": "at 79° to its shortest bond (to P)", "isotope": "51V", "quadrupole_coupling_size_MHz": 2.4, "highest_NQR_line_MHz": 0.491}, "V3": {"Vzz_1e21_V_per_m2": -3.44, "asymmetry": 0.64, "Vzz_axis": "at 68° to its shortest bond (to P)", "isotope": "51V", "quadrupole_coupling_size_MHz": 4.32, "highest_NQR_line_MHz": 0.886}, "Cr1": {"Vzz_1e21_V_per_m2": 4.19, "asymmetry": 0.45, "isotope": "53Cr", "quadrupole_coupling_size_MHz": 15.2, "highest_NQR_line_MHz": 7.86}, "Cr2": {"Vzz_1e21_V_per_m2": 0.71, "asymmetry": 0.98, "isotope": "53Cr", "quadrupole_coupling_size_MHz": 2.57, "highest_NQR_line_MHz": 1.47}, "P1": {"Vzz_1e21_V_per_m2": -2.46, "asymmetry": 0.9}, "P2": {"Vzz_1e21_V_per_m2": 1.05, "asymmetry": 0.73}}}, "structure": {"cell": {"a": 6.469, "b": 10.69, "c": 6.191}, "sites": [["V", "4b", 0.25, 0, 0], ["V", "4b", 0.25, 0.213, 0.3926], ["V", "4b", 0.25, 0.6988, 0.8948], ["Cr", "4a", 0, 0, 0.3406], ["Cr", "8c", 0.0304, 0.6265, 0.2235], ["P", "4b", 0.25, 0.0203, 0.5976], ["P", "8c", 0.0012, 0.6664, 0.5971]], "relaxed_in": "r²SCAN", "starting_structure": "a calculated one from the Alexandria database"}, "ground_state": {"method": "r²SCAN", "program": "dft", "energy_above_hull_meV_per_atom": 15, "magnetic_order": "ferrimagnetic", "kind_of_order_is_decided_in_this_method": false}, "notes_on_the_results": {"notes": ["By Löwdin's projections, V1's d orbitals hold 4.03 electrons, and dxy + dx²−y² − (dxz + dyz)/2 − dz² is −0.05, with z along the axis of Vzz; V2's d orbitals hold 4.06 electrons, and dxy + dx²−y² − (dxz + dyz)/2 − dz² is +0.02, with z along the axis of Vzz; V3's d orbitals hold 4.02 electrons, and dxy + dx²−y² − (dxz + dyz)/2 − dz² is −0.11, with z along the axis of Vzz. These counts move charge from anions to cations, so they compare only between sites with like neighbours, and to about 0.03 electron. A positive imbalance makes Vzz more positive, but uneven p orbitals, which aren't counted, often outweigh it.", "At Cr1, Cr2, P1 and P2, a coarser mesh of k-points may change the gradient by up to a quarter, or by 0.04 × 10²¹ V/m² where it is small.", "Where the asymmetry is near 1, Vzz's sign and axis say little.", "The remaining notes are on the crystal's structure and ground state.", "DFT often gives a metal weak moments that the real one lacks, so this one's may not be real."]}, "run_times": {"this_property": ["r²SCAN single point with electric field gradients, 2 runs (18 atoms, spin-polarised): 2.2 min (432 k-points) and 3.5 min (864 k-points) on 16 vCPUs (AMD EPYC).", "r²SCAN single point (18 atoms, 432 k-points, spin-polarised): 2.5 min on 16 vCPUs (AMD EPYC).", "Together these used 2.2 vCPU-hours."]}}